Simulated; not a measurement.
{"formula": "BaCu(CO3)2", "space_group": "P-1", "property": "lattice thermal conductivity", "of": {"temperature_K": 300}, "method": {"name": "harmonic phonons by finite displacements in r²SCAN", "program": "Our DFT code for the forces and phonopy 4.13 for the interpolation, with our own scripts for the force constants and sums", "known_error": "In our tests of r²SCAN, 11 of 136 crystals with a measured structure had an imaginary mode, and in 7 crystals whose lowest mode was at 20i to 73i cm⁻¹, VASP's lay within 9 cm⁻¹ of it."}, "notes": ["Wavevectors q are in the reciprocal axes of the conventional cell.", "The remaining notes are on the crystal's structure and ground state.", "r²SCAN can choose the wrong magnetic order, or give one to a crystal that really has none."], "caution": "The crystal's structure or ground state is in some doubt; see the notes after the results.", "structure": {"cell": {"a": 4.684, "b": 5.237, "c": 6.278, "alpha": 73.63, "beta": 69.98, "gamma": 67.86}, "sites": [["Ba", "1a", 0, 0, 0], ["Cu", "1h", 0.5, 0.5, 0.5], ["C", "2i", 0.1693, 0.3441, 0.2709], ["O", "2i", 0.1197, 0.5882, 0.7519], ["O", "2i", 0.2436, 0.5428, 0.3023], ["O", "2i", 0.3626, 0.1037, 0.247]], "relaxed_in": "r²SCAN", "starting_structure": "a calculated one from the Alexandria database"}, "values": {"conductivity_W_per_m_K": null}, "ground_state": {"method": "r²SCAN", "program": "our DFT code", "energy_above_hull_meV_per_atom": 17, "magnetic_order": "antiferromagnetic"}, "notes_on_the_results": {"notes": ["No conductivity was calculated, since the Boltzmann equation needs every phonon to be real.", "There are imaginary modes at 1 of the 8 wavevectors that were calculated. The lowest calculated mode is 15i cm⁻¹ at q = (0, 1/2, 1/2). It has 52% of its kinetic energy on Ba, 22% on Cu and 21% on O. So the crystal would probably distort at 0 K, unless zero-point motion prevents it. Heat can make such a structure stable, which harmonic phonons can't show. The interpolation between the waves goes down to 37i cm⁻¹, which may be its own error.", "The remaining notes are on the crystal's structure and ground state.", "The crystal's relaxation began in space group R-3 with 10 atoms in the primitive cell, and didn't keep that symmetry.", "Without a U, the gap in r²SCAN of a compound with moments on an open d shell can be several times too narrow."]}, "run_times": {"this_property": ["Our DFT code, r²SCAN single point, 151 runs (spin-polarised): from 13 s (20 atoms, 128 k-points) to 3.3 min (40 atoms, 4×4×4 k-mesh) on 16 vCPUs, summing to 2.5 h.", "Our DFT code, PBEsol+U single point, 4 runs (20 atoms, spin-polarised): from 8 s (24 k-points, light settings) to 22 s (45 k-points) on 4 vCPUs (Intel Xeon), summing to 52 s.", "Our DFT code, PBEsol+U single point (20 atoms, 160 k-points, spin-polarised): 9 s on 16 vCPUs (AMD EPYC).", "Our DFT code, PBEsol+U search for the lowest filling of the orbitals, 2 runs (20 atoms, 12 k-points, spin-polarised, light settings): 8 to 20 s each on 4 vCPUs (Intel Xeon).", "Our DFT code, PBEsol+U relaxation (20 atoms, 45 k-points, spin-polarised, 10 steps): 15 s on 16 vCPUs (AMD EPYC).", "Our DFT code, PBEsol+U single point with band energies, 2 runs (20 atoms, 160 k-points, spin-polarised): 13 s (bands at 156 k-points) and 27 s (bands at 52 k-points) on 16 vCPUs.", "Our DFT code, PBEsol+U DFPT permittivity and Born charges with their ground state (20 atoms, 72 k-points, further k-points of its own for the field's response, spin-polarised): 1.7 min on 16 vCPUs (Intel Xeon).", "phonopy, phonon spectrum and thermal properties from given force constants (10 atoms): 4 s on 4 vCPUs (AMD EPYC).", "phonopy, phonon density of states from given force constants (10 atoms): 2 s on 4 vCPUs (AMD EPYC).", "Together these used 41 vCPU-hours."]}}